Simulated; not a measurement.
{"formula": "NaRhBr4", "space_group": "C2/m", "property": "effective masses", "method": {"name": "r²SCAN+rVV10 without spin–orbit coupling or phonons, as the bare bands' conductivity masses, averaged over each edge's carriers at 300 K", "program": "The DFT code and BoltzTraP2 26.3.1", "known_error": "We have no test on the edges of a gap that may lie between d levels, whose masses depend strongly on the functional."}, "notes": ["The layers lie in the bc plane.", "A carrier's mass is the harmonic mean over directions.", "The distance to the next band is the least at one k-point, among the states within 0.1 eV of the edge.", "Values are capped at 50 mₑ. A heavier mass is only rough, and the interpolation's noise can make it far too light.", "Coordinates of k are in the reciprocal axes of the conventional cell."], "caution": "Some of these results are doubtful; see the notes after them.", "structure": {"cell": {"a": 11.818, "b": 3.761, "c": 7.149, "beta": 102.87}, "sites": [["Na", "2a", 0, 0, 0], ["Rh", "2d", 0, 0.5, 0.5], ["Br", "4i", 0.1183, 0, 0.4107], ["Br", "4i", 0.3701, 0, 0.1709]], "relaxed_in": "r²SCAN+rVV10", "starting_structure": "a calculated one from the Alexandria database"}, "values": {"electron_mass_mₑ": 1.3, "electron_masses_by_direction_mₑ": {"along b": 0.57, "at 2° from a": 2.2, "at 2° from the normal to the ab plane": 34}, "electron_mass_within_layers_mₑ": 1.1, "electron_density_of_states_mass_mₑ": 4.2, "effective_density_of_conduction_states_at_300_K_per_cm3": 2.1e+20, "conduction_bottom_at": "near k = (1, 0.28, 0)", "distance_to_the_next_conduction_band_eV": 0.47, "hole_mass_mₑ": 1.4, "hole_masses_by_direction_mₑ": {"along b": 0.68, "at 24° from [101]": 1.6, "at 4° from [10−1]": "over 50"}, "hole_mass_within_layers_mₑ": 1.1, "hole_density_of_states_mass_mₑ": 3.9, "effective_density_of_valence_states_at_300_K_per_cm3": 1.9e+20, "valence_top_at": "zone-boundary point k = (1, 0, 0)", "distance_to_the_next_valence_band_eV": 0.37}, "ground_state": {"method": "r²SCAN+rVV10", "program": "dft", "energy_above_hull_meV_per_atom": 59, "magnetic_order": "none"}, "notes_on_the_results": {"notes": ["Holes, whose edge lies at the zone-boundary point k = (1, 0, 0): 0.68 mₑ along b, 1.60 at 24° from [101] and 1200 at 4° from [10−1], with a harmonic mean of 1.44. Within the layers the mass runs from 0.68 mₑ along b to 3.16 along c, with a harmonic mean of 1.12. Their density-of-states mass, with all bands and valleys, is 3.87 mₑ. At the edge's own wavevector, the next band lies 0.64 eV lower. Among the states within 0.1 eV of the edge, that vertical distance falls to about 0.37 eV.", "The gap of these bands, 0.96 eV, is well under HSE06's with spin–orbit coupling, 1.96, but HSE06 can overstate the gaps of such compounds, so either may be the nearer.", "The remaining notes are on the crystal's structure and ground state.", "In our tests on compounds of Rh, Ir, Pd, Pt or Au with oxygen or a halogen, so narrow a gap in r²SCAN+rVV10 was typically 45 to 65% narrower than HSE06's, which may itself be too wide."]}, "run_times": {"this_property": ["r²SCAN+rVV10 single point with band energies, 2 runs (6 atoms, 144 k-points): 13 s (bands at 1 k-point) and 23 s (bands at 111 k-points) on 4 vCPUs (Intel Xeon).", "r²SCAN+rVV10 single point with band energies, 4 runs (6 atoms, 144 k-points): from 4 s (bands at 289 k-points) to 10 s (bands at 320 k-points) on 16 vCPUs (Intel Xeon), summing to 30 s.", "BoltzTraP2, band interpolation and Boltzmann transport (6 atoms, 3 bands, 616 irreducible k-points): 9 s on 4 vCPUs (AMD EPYC).", "Together these used 11 vCPU-minutes."]}}